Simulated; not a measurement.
{"formula": "Sc3RhZn8", "space_group": "R3m", "property": "orbital make-up of the electronic states", "method": {"name": "r²SCAN, with Löwdin's projections of the states", "program": "our DFT code", "known_error": "In our tests on 61 crystals, our DFT code and VASP agreed within 0.05 eV on a centre and 1 point on a share nine times in ten, but another choice of orbitals often changes a share by 10 to 60% of itself, and typically moves a centre by 0.1 eV, or by 0.3 for an early metal's d and 0.7 for a metal's p."}, "notes": ["Our DFT code projects the states on free atoms' orbitals, made orthogonal by Löwdin's method, and our own script averages over energy, so counts and shares are approximate.", "A shell's centre is the mean energy of the middle 80% of its filled states, over all its element's atoms, and its marks are the means around their 10% and 90% points. Its count includes its share of the bonds, so a formally empty shell has one too.", "In our tests against measurement (in arXiv:1505.05245 and arXiv:2007.11150), r²SCAN put the d states of Zn and Cd 1.6 to 3.2 eV too high.", "Energies are from the Fermi level, and states are counted down to −12 eV, or −17 for Sc 3d and Zn 3d. A shell may have gaps between its marks, so its centre is a mean and needn't be a level. Weight in a distant band can pull a mark far out, and the centre too.", "Densities of states are of both spins, and are converged to about 5%, except beside narrow peaks and in dips. Those at the Fermi level are averaged over about 0.1 eV, so beside a steep edge they take in its tail.", "The rest of the states lies in shells that aren't named, such as most elements' outer s, or in no orbital, as between the atoms. Most metals' empty p shells aren't projected on, so their neighbours' counts and shares take in part of that weight.", "The d shell of Sc is wide enough to take in part of the neighbours' states, so its weight in the filled states and at the Fermi level can be too high."], "values": {"filled_shells": {"Sc 3d": {"electrons_per_atom": 2.2, "centre_eV": -1.72, "lower_mark_eV": -5.7, "upper_mark_eV": -0.3}, "Rh 4d": {"electrons_per_atom": 8.6, "centre_eV": -2.26, "lower_mark_eV": -3.6, "upper_mark_eV": -1.2}, "Zn 3d": {"electrons_per_atom": 10.0, "centre_eV": -7.65, "lower_mark_eV": -8.3, "upper_mark_eV": -7.1}}, "states_at_the_fermi_level_per_eV_per_atom": 0.41, "mean_states_per_eV_per_atom_in_ranges_from_the_fermi_level": {"−1.5 to 0 eV": 0.49, "−0.3 to 0 eV": 0.37, "0 to 0.3 eV": 0.56, "0 to 1.5 eV": 0.53}, "shares_at_the_fermi_level_percent": {"Sc 3d": 56, "Rh 4d": 7, "Zn 3d": 2, "the rest": 35}, "states_at_the_fermi_level_per_eV_per_atom_of_its_element": {"Sc 3d": 0.9, "Rh 4d": 0.36, "Zn 3d": 0.011}}, "structure": {"cell": {"a": 5.071, "c": 25.118}, "sites": [["Sc", "3a", 0, 0, 0], ["Sc", "3a", 0, 0, 0.1253], ["Sc", "3a", 0, 0, 0.5137], ["Rh", "3a", 0, 0, 0.6232], ["Zn", "3a", 0, 0, 0.3153], ["Zn", "3a", 0, 0, 0.8168], ["Zn", "9b", 0.1669, 0.8331, 0.9011], ["Zn", "9b", 0.1681, 0.8319, 0.3975]], "relaxed_in": "r²SCAN", "starting_structure": "a calculated one from the Alexandria database"}, "ground_state": {"method": "r²SCAN", "program": "our DFT code", "energy_above_hull_meV_per_atom": 46, "magnetic_order": "none"}, "notes_on_the_results": {"notes": ["Within 1.5 eV of the Fermi level the density of states, per eV and atom and averaged over about 0.1 eV, is highest (0.89) at +1.20 eV. It stays above half of that from +1.07 to +1.43 eV. Within 1.5 eV of the Fermi level it is lowest (0.15) at +1.00 eV."]}, "run_times": {"this_property": ["Our DFT code, r²SCAN single point with density of states (12 atoms, 8×8×8 k-mesh, 15×15×15 k-mesh for the density of states): 64 s on 16 vCPUs (AMD EPYC)."]}}